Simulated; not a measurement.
{"title": "H₂(g) + F* → H* + HF(g), at a surface Ge atom on F-covered Ge(111)", "sort": "exchange with a surface group", "process": "epitaxy on Ge from the vapour, or its doping, pretreatment or contamination", "equation": "H₂(g) + F* → H* + HF(g)", "surface": "F-covered Ge(111): unreconstructed. Each dangling bond bears F. The site is a surface Ge atom. In the equation, * marks a group on the surface.", "molecules": ["hydrogen"], "series": [{"series": "exchange with a surface group, as the crystal changes (reaction: H₂(g) + F* → H* + HF(g); face: (111); cover of the other sites: F)", "what_changes": "the crystal", "here": "Ge, at a surface Ge atom"}, {"series": "exchange with a surface group, as the face changes (reaction: H₂(g) + F* → H* + HF(g); crystal: Ge; cover of the other sites: F; at a surface Ge atom)", "what_changes": "the face", "here": "(111)"}], "method": {"slab": "The slab has 8 atomic layers, and was built at the bulk's r²SCAN+rVV10 lattice constants. Its lowest two layers are held, as is the underside's ending of H. The top's reconstruction and cover were chosen, and weren't tested against others. For this record DFT relaxed all but the 27 held atoms of the slab's 90 (Ge₇₂H₉F₉), in a periodic cell of 12.00 by 12.00 Å at 120° (1.25 nm²) that is 32.5 Å high.", "dft": "Plane-wave PAW DFT in our DFT code, with a cutoff of 570 eV (around which the plane waves fade out), a 2×2 mesh of k-points shifted from Γ by 0.5 and 0.5 of a step, Gaussian smearing of 0.02 eV and a dipole correction. Each gas is one molecule in a box, at the same cutoff. Structures were converged on r²SCAN+rVV10's own forces, to 0.03 eV/Å unless a doubt says otherwise, by our optimiser, in which a learned potential only chooses the next point. Each energy is then a single point with a search for lower electronic states, magnetic ones included. The values in HSE06-D3(BJ), rev-vdW-DF2 and RPBE are such single points on r²SCAN+rVV10's structures, and not those methods' own minima or saddles. RPBE has no dispersion term, so can put a state that dispersion binds, as it does a large adsorbed molecule, far too high.", "search": "Paths were searched with the potential PET-MAD (PET-MAD-S 1.6, learned from r²SCAN without spin), with D3(BJ) added. From 1 choice of reacting atoms it relaxed 112 poses with the bonds half made, tried to climb from 16 of them to saddles, and drove the bonds from 10 other starts, and found 26 paths, repeats included. 2 of the lowest paths were then tried in DFT. The record gives one that runs downhill from the gas if there is one, and otherwise the lowest, preferring those without side reactions. Each saddle has a negative curvature in DFT, and was followed down on both sides. A lower path, or another reaction altogether, may exist. Any barrier between the gas and the path's start wasn't searched for in DFT.", "clusters": "A value “on a cluster” is the slab's in HSE06-D3(BJ), plus the named method's less HSE06-D3(BJ)'s on H11FGe4, which is cut from each structure around the reacting atoms, with H on its 9 cut bonds. A gas is its own cluster. Those runs are our DFT code's, all-electron and scalar-relativistic, with the functionals in x2c-TZVPPall with added diffuse functions, and with no counterpoise correction. CCSD(T) is on restricted Hartree–Fock orbitals, with a frozen core and frozen natural orbitals, in x2c-TZVPPall, and MP2 adds the step to x2c-QZVPPall with diffuse functions, without extrapolating. Whatever the cluster leaves out, such as most of a molecule's binding by dispersion, stays the hybrid's. As a test of the cut, the change from r²SCAN+rVV10 to HSE06-D3(BJ) in the barrier differs by 0.05 eV between cluster and slab, or 3% of that value.", "zero_point_terms": "They are harmonic, from the vibrations of 7 atoms at and around the reacting bonds, with all the others held. Each is for r²SCAN+rVV10's own states, and needn't suit a method whose value is between others.", "warnings": "The optimiser's points go through the program's interface for dynamics, which can warn of a trajectory's energy whenever the search jumps to an unrelated structure. A real change of electronic state at a given structure shows against its single point, and is then listed as a doubt."}, "known_errors": ["This sort of step hasn't been checked against measurements. Where 17 of our saddles' energies from the gas were set against experiments, mostly for small molecules on silicon and metals, r²SCAN+rVV10 was off by 0.38 eV on average (70% of their mean size), and too low in 16. On the same structures the error was 0.30 eV (55%) in rev-vdW-DF2, 0.28 eV (51%) in RPBE.", "In 94 random steps of this kind, a second search with two to four times the tries found a path more than 0.1 eV lower, or one with no barrier, in 6, where barriers averaged 1.0 eV. Six slower ones hadn't ended, and neither search can find a mechanism that wasn't among its routes.", "On our structures, mostly of non-metals, VASP's single points repeated 133 of r²SCAN+rVV10's barriers to 0.008 eV on average (1% of their mean size), and 159 reaction energies to 0.012 eV (1%). A finer k-mesh moved such values by under 0.01 eV on average (under 1%), and by 0.17 eV at most.", "Energies are electronic ones, extrapolated to no smearing, with no zero-point, thermal or entropy terms and no spin–orbit coupling. They hold for this slab and coverage, and the slab's size wasn't varied for this case."], "doubts": ["Some of these results are doubtful; see the notes after them."], "reacting_bonds": {"site_and_mechanism": "the two bonds swap partners", "bonds_to_form": ["H91–Ge5", "H92–F89"], "bonds_to_break": ["H91–H92", "Ge5–F89"]}, "outcome": "One saddle was found on the path.", "values": [{"quantity": "barrier", "definition": "The energy of the saddle less that of the path's start.", "eV": {"r²SCAN+rVV10": 1.57, "CCSD(T) on a cluster": 1.89, "HSE06-D3(BJ)": 1.63, "rev-vdW-DF2": 1.52, "RPBE": 1.74, "ωB97M-V on a cluster": 1.76}, "agreement": "The slab's 3 methods with dispersion span 0.11 eV, or 7% of r²SCAN+rVV10's value.", "zero_point_term_to_add_eV": {"r²SCAN+rVV10": 0.03}}, {"quantity": "saddle's energy from the gas", "definition": "The energy of the saddle less that of the reactants apart. It's negative where the saddle lies below the gas's level.", "eV": {"r²SCAN+rVV10": 1.53, "CCSD(T) on a cluster": 1.84, "HSE06-D3(BJ)": 1.58, "rev-vdW-DF2": 1.48, "RPBE": 1.75, "ωB97M-V on a cluster": 1.71}, "agreement": "The slab's 3 methods with dispersion agree on the sign, and span 0.10 eV, or 7% of r²SCAN+rVV10's value. RPBE, without dispersion, has the same sign as r²SCAN+rVV10.", "zero_point_term_to_add_eV": {"r²SCAN+rVV10": 0.08}}, {"quantity": "reverse barrier", "definition": "The energy of the saddle less that of the path's end.", "eV": {"r²SCAN+rVV10": 1.71, "CCSD(T) on a cluster": 2.08, "HSE06-D3(BJ)": 1.84, "rev-vdW-DF2": 1.56, "RPBE": 1.61, "ωB97M-V on a cluster": 1.92}, "agreement": "The slab's 3 methods with dispersion span 0.28 eV, or 16% of r²SCAN+rVV10's value.", "zero_point_term_to_add_eV": {"r²SCAN+rVV10": -0.09}}, {"quantity": "adsorption energy", "definition": "The energy of the path's start less that of the reactants apart. It's negative where the gas binds, before it reacts. Only places near the reacting sites were searched.", "eV": {"r²SCAN+rVV10": -0.03, "CCSD(T) on a cluster": -0.05, "HSE06-D3(BJ)": -0.05, "rev-vdW-DF2": -0.04, "RPBE": 0.01, "ωB97M-V on a cluster": -0.05}, "agreement": "The slab's 3 methods with dispersion agree on the sign, and span 0.02 eV.", "zero_point_term_to_add_eV": {"r²SCAN+rVV10": 0.04}}, {"quantity": "reaction energy", "definition": "The energy of the products apart less that of the reactants apart. It's negative where the step releases energy. The surface after was relaxed from this path's end, and may not be in its lowest form.", "eV": {"r²SCAN+rVV10": 0.14, "CCSD(T) on a cluster": -0.03, "HSE06-D3(BJ)": -0.06, "rev-vdW-DF2": 0.13, "RPBE": 0.04, "ωB97M-V on a cluster": 0.02}, "agreement": "The slab's 3 methods with dispersion disagree on the sign, and span 0.20 eV, or 143% of r²SCAN+rVV10's value. RPBE, without dispersion, has the same sign as r²SCAN+rVV10. CCSD(T) on a cluster has the opposite sign to r²SCAN+rVV10.", "zero_point_term_to_add_eV": {"r²SCAN+rVV10": 0.12}}, {"quantity": "reaction energy before anything leaves", "definition": "The energy of the path's end less that of the reactants apart.", "eV": {"r²SCAN+rVV10": -0.18, "CCSD(T) on a cluster": -0.24, "HSE06-D3(BJ)": -0.26, "rev-vdW-DF2": -0.08, "RPBE": 0.15, "ωB97M-V on a cluster": -0.21}, "agreement": "The slab's 3 methods with dispersion agree on the sign, and span 0.18 eV, or 100% of r²SCAN+rVV10's value. RPBE, without dispersion, has the opposite sign to r²SCAN+rVV10.", "zero_point_term_to_add_eV": {"r²SCAN+rVV10": 0.17}}, {"quantity": "desorption energy of what leaves", "definition": "The energy of the products apart less that of the path's end. It includes the surface's relaxation afterwards, and no barrier to it was searched for.", "eV": {"r²SCAN+rVV10": 0.32, "CCSD(T) on a cluster": 0.21, "HSE06-D3(BJ)": 0.2, "rev-vdW-DF2": 0.21, "RPBE": -0.1, "ωB97M-V on a cluster": 0.23}, "agreement": "The slab's 3 methods with dispersion agree on the sign, and span 0.12 eV, or 38% of r²SCAN+rVV10's value. RPBE, without dispersion, has the opposite sign to r²SCAN+rVV10.", "zero_point_term_to_add_eV": {"r²SCAN+rVV10": -0.05}}], "rate_constants": {"about": "log₁₀ of rates in s⁻¹ over one saddle at one site, by harmonic transition-state theory. Each takes its method's energies, and r²SCAN+rVV10's quantum vibrations of the atoms that the zero-point terms cover, with those under 50 cm⁻¹ raised to that. The spread is that of the methods with dispersion. It isn't the whole error, since tunnelling, other paths, anharmonic motion and the other atoms' entropy are left out. None is given where a barrier is too low for the theory, or from a molecule that the method binds by under 3kT. They haven't been checked against measurements, and aren't rates of growth or etching.", "tables": [{"of": "From the gas over the saddle. It's for a free site and an ideal gas at 1 Torr, and holds while adsorbed molecules mostly desorb again. None is given where they would mostly fill the site.", "rates": [{"celsius": 300, "log10_per_second": {"r²SCAN+rVV10": -9.6, "CCSD(T) on a cluster": -12.3, "HSE06-D3(BJ)": -10.0, "rev-vdW-DF2": -9.1, "RPBE": -11.6, "ωB97M-V on a cluster": -11.2}, "spread_in_decades": 3.2}, {"celsius": 400, "log10_per_second": {"r²SCAN+rVV10": -7.6, "CCSD(T) on a cluster": -9.9, "HSE06-D3(BJ)": -7.9, "rev-vdW-DF2": -7.2, "RPBE": -9.2, "ωB97M-V on a cluster": -8.9}, "spread_in_decades": 2.7}, {"celsius": 500, "log10_per_second": {"r²SCAN+rVV10": -6.1, "CCSD(T) on a cluster": -8.1, "HSE06-D3(BJ)": -6.3, "rev-vdW-DF2": -5.7, "RPBE": -7.5, "ωB97M-V on a cluster": -7.2}, "spread_in_decades": 2.4}]}, {"of": "Backwards from the path's end over the saddle. The molecule can desorb instead, so this doesn't rank gases by how readily they react.", "rates": [{"celsius": 300, "log10_per_second": {"r²SCAN+rVV10": -2.2, "CCSD(T) on a cluster": -5.5, "HSE06-D3(BJ)": -3.4, "rev-vdW-DF2": -0.9, "RPBE": null, "ωB97M-V on a cluster": -4.1}, "spread_in_decades": 4.6}, {"celsius": 400, "log10_per_second": {"r²SCAN+rVV10": -0.2, "CCSD(T) on a cluster": null, "HSE06-D3(BJ)": null, "rev-vdW-DF2": null, "RPBE": null, "ωB97M-V on a cluster": -1.7}}, {"celsius": 500, "log10_per_second": {"r²SCAN+rVV10": 1.4, "CCSD(T) on a cluster": null, "HSE06-D3(BJ)": null, "rev-vdW-DF2": null, "RPBE": null, "ωB97M-V on a cluster": null}}]}]}, "states": {"about": "All of these are r²SCAN+rVV10's, unless a key names another method. An atom's number is its place in the cell, and a bonded neighbour is any atom within about 1.3 times the sum of the covalent radii, which at a saddle can be a mere contact. Energies count from the surface before the step, with any arriving gas far away. An imaginary wavenumber is from DFT's curvature along a direction that the optimiser's model gave, so its size is a lower limit. Stiff vibrations are the harmonic ones above 1300 cm⁻¹, of the atoms around the reacting bonds alone. Bader's charges are left out where their basins were doubtful, and on a slab with covalent bonds between like atoms, where their signs can mislead. Löwdin's are on another scale, and are too positive by the electrons that their orbitals miss, as their mean shows. A slab's gap and edges are those of the whole thin slab at its k-points, surface states and underside included, so they aren't the material's own. Those points omit Γ, so they can overstate even the slab's gap, and serve only to compare states. Where a molecule has no bound empty level, its LUMO is a state of its box. The dipole is the whole cell's, and is positive where its positive end is on top.", "in_order": [{"state": "the surface before the step", "is": "a minimum", "lengths_Å": {"Ge5–F89": 1.73}, "bonded_neighbours_Å": {"Ge5": "F89 1.73, Ge18 2.43, Ge14 2.43, Ge17 2.43", "F89": "Ge5 1.73"}, "loewdin_charges_e": {"Ge5": 0.65, "F89": -0.45, "mean of all atoms": 0.03}, "gap_eV": {"r²SCAN+rVV10": 1.18, "HSE06-D3(BJ)": 1.54}, "band_edges_from_the_vacuum_eV": {"r²SCAN+rVV10": {"highest_filled": -7.35, "lowest_empty": -6.17}, "HSE06-D3(BJ)": {"highest_filled": -7.67, "lowest_empty": -6.12}}, "dipole_e_Å": -1.94}, {"state": "the arriving gas", "is": "a molecule of H₂", "lengths_Å": {"H91–H92": 0.74}, "stiff_vibrations_per_cm": [4431], "bonded_neighbours_Å": {"H91": "H92 0.74", "H92": "H91 0.74"}, "loewdin_charges_e": {"H91": 0.04, "H92": 0.04, "mean of all atoms": 0.04}, "homo_lumo_gap_eV": {"r²SCAN+rVV10": 10.91, "HSE06-D3(BJ)": 11.49}}, {"state": "the path's start", "is": "a minimum", "energy_eV": -0.03, "lengths_Å": {"H91–Ge5": 4.52, "H92–F89": 2.69, "H91–H92": 0.74, "Ge5–F89": 1.74}, "stiff_vibrations_per_cm": [4418], "bonded_neighbours_Å": {"Ge5": "F89 1.74, Ge18 2.42, Ge14 2.42, Ge17 2.43", "F89": "Ge5 1.74", "H91": "H92 0.74", "H92": "H91 0.74"}, "loewdin_charges_e": {"Ge5": 0.64, "F89": -0.45, "H91": 0.04, "H92": 0.04, "mean of all atoms": 0.03}, "gap_eV": {"r²SCAN+rVV10": 1.18, "HSE06-D3(BJ)": 1.54}, "dipole_e_Å": -1.94}, {"state": "the saddle", "is": "a saddle", "energy_eV": 1.53, "lengths_Å": {"H91–Ge5": 1.83, "H92–F89": 1.33, "H91–H92": 0.91, "Ge5–F89": 2.08}, "angles_deg": {"H92–H91–Ge5": 81, "F89–Ge5–H91": 67, "H91–H92–F89": 149, "Ge5–F89–H92": 64}, "imaginary_wavenumber_per_cm": 1072, "stiff_vibrations_per_cm": [1499, 2254], "bonded_neighbours_Å": {"Ge5": "H91 1.83, H92 1.91, F89 2.08, Ge14 2.42, Ge18 2.42, Ge17 2.48", "F89": "Ge5 2.08", "H91": "H92 0.91, Ge5 1.83", "H92": "H91 0.91, Ge5 1.91"}, "loewdin_charges_e": {"Ge5": 0.46, "F89": -0.51, "H91": -0.01, "H92": 0.3, "mean of all atoms": 0.03}, "gap_eV": {"r²SCAN+rVV10": 1.17, "HSE06-D3(BJ)": 1.54}, "dipole_e_Å": -1.75}, {"state": "the path's end", "is": "a minimum", "energy_eV": -0.18, "lengths_Å": {"H91–Ge5": 1.52, "H92–F89": 0.93, "H91–H92": 3.28, "Ge5–F89": 2.94}, "stiff_vibrations_per_cm": [2141, 3976], "bonded_neighbours_Å": {"Ge5": "H91 1.52, Ge17 2.42, Ge14 2.43, Ge18 2.43", "F89": "H92 0.93", "H91": "Ge5 1.52", "H92": "F89 0.93"}, "loewdin_charges_e": {"Ge5": 0.17, "F89": -0.45, "H91": 0.05, "H92": 0.53, "mean of all atoms": 0.03}, "gap_eV": {"r²SCAN+rVV10": 1.2, "HSE06-D3(BJ)": 1.56}, "dipole_e_Å": -1.48}, {"state": "the surface after the step", "is": "a minimum", "lengths_Å": {"H91–Ge5": 1.53}, "stiff_vibrations_per_cm": [2114], "bonded_neighbours_Å": {"Ge5": "H91 1.53, Ge14 2.43, Ge18 2.43, Ge17 2.43", "H91": "Ge5 1.53"}, "loewdin_charges_e": {"Ge5": 0.15, "H91": 0.04, "mean of all atoms": 0.03}, "gap_eV": {"r²SCAN+rVV10": 1.2, "HSE06-D3(BJ)": 1.56}, "band_edges_from_the_vacuum_eV": {"r²SCAN+rVV10": {"highest_filled": -7.04, "lowest_empty": -5.84}, "HSE06-D3(BJ)": {"highest_filled": -7.34, "lowest_empty": -5.78}}, "dipole_e_Å": -1.72}, {"state": "the leaving gas", "is": "a molecule of HF", "lengths_Å": {"H92–F89": 0.92}, "stiff_vibrations_per_cm": [4093], "bonded_neighbours_Å": {"F89": "H92 0.92", "H92": "F89 0.92"}, "loewdin_charges_e": {"F89": -0.46, "H92": 0.53, "mean of all atoms": 0.04}, "homo_lumo_gap_eV": {"r²SCAN+rVV10": 9.74, "HSE06-D3(BJ)": 10.74}}]}, "structures": {"about": "Positions in Å of the reacting groups and the atoms that hold them, with the vacuum along +z. The slab is periodic in its plane, so two bonded atoms may be printed a cell apart. The minima and saddles are r²SCAN+rVV10's.", "the path's start": "Ge5 2.02 5.76 18.07; Ge14 2.01 3.46 17.32; Ge17 0.01 6.92 17.35; Ge18 4.01 6.92 17.32; F89 2.06 5.74 19.80; H91 -0.25 7.02 21.77; H92 0.40 6.67 21.70", "the saddle": "Ge5 2.10 5.71 18.10; Ge14 1.99 3.42 17.31; Ge17 0.06 6.89 17.33; Ge18 4.03 6.95 17.31; F89 3.40 4.98 19.56; H91 1.52 6.01 19.81; H92 2.30 5.57 19.99", "the path's end": "Ge5 1.96 5.80 18.19; Ge14 2.01 3.50 17.39; Ge17 0.02 6.92 17.27; Ge18 3.97 6.90 17.39; F89 3.91 4.67 20.07; H91 1.82 5.88 19.70; H92 4.55 4.31 20.64"}, "notes_on_the_results": {"doubts": ["DFT gives the path's end an imaginary vibration, of 228i cm⁻¹, so it may be no true minimum."]}, "run_times": ["relaxations with the learned potential PET-MAD and D3(BJ) (90 atoms): 23 s on 8 vCPUs (AMD EPYC).", "search for the step's paths with the learned potential PET-MAD and D3(BJ) (92 atoms): 598 s on 16 vCPUs (Intel Xeon).", "r²SCAN+rVV10 relaxation in our DFT code, with the learned potential PET-MAD choosing the steps, 4 runs (90 to 92 atoms): 115 to 267 s each on 16 vCPUs (AMD EPYC, AMD EPYC 9755, Intel Xeon).", "r²SCAN+rVV10 single point in our DFT code, with a search for lower electronic states, 7 runs (90 to 92 atoms): 195 to 605 s each on 16 vCPUs (AMD EPYC, Intel Xeon, Intel Xeon 6975P-C).", "r²SCAN+rVV10 relaxation of a molecule in our DFT code, with the learned potential PET-MAD choosing the steps, 2 runs (2 atoms): 22 to 30 s each on 8 vCPUs (AMD EPYC, Intel Xeon).", "r²SCAN+rVV10 single point of a molecule in our DFT code, with a search for lower electronic states, 2 runs (2 atoms): 32 to 45 s each on 8 vCPUs (AMD EPYC, Intel Xeon).", "r²SCAN+rVV10 search for saddles and their ends in our DFT code, with the learned potential PET-MAD choosing the steps (92 atoms): 2,698 s on 16 vCPUs (Intel Xeon).", "rev-vdW-DF2 single point of a molecule in our DFT code, with a search for lower electronic states, 2 runs (2 atoms): 13 to 18 s each on 8 vCPUs (Intel Xeon).", "RPBE single point of a molecule in our DFT code, with a search for lower electronic states, 2 runs (2 atoms): 9 to 21 s each on 8 vCPUs (Intel Xeon).", "HSE06-D3(BJ) single point of a molecule in our DFT code, with a search for lower electronic states, 2 runs (2 atoms): 13 to 19 s each on 8 vCPUs (AMD EPYC, Intel Xeon).", "rev-vdW-DF2 single point in our DFT code, with a search for lower electronic states (90 atoms): 206 s on 16 vCPUs (AMD EPYC).", "RPBE single point in our DFT code, with a search for lower electronic states (90 atoms): 132 s on 16 vCPUs (AMD EPYC).", "a run of our DFT code that needed more memory, 2 runs (90 atoms): 569 to 740 s each on 16 vCPUs (AMD EPYC 9755, Intel Xeon).", "HSE06-D3(BJ) single point in our DFT code, with a search for lower electronic states (90 atoms): 1,318 s on 32 vCPUs (AMD EPYC 9755).", "rev-vdW-DF2 single points on 4 structures in our DFT code, with a search for lower electronic states (92 atoms): 1,119 s on 16 vCPUs (Intel Xeon).", "RPBE single points on 4 structures in our DFT code, with a search for lower electronic states (92 atoms): 665 s on 16 vCPUs (AMD EPYC).", "HSE06-D3(BJ) single points on 4 structures in our DFT code, with a search for lower electronic states (92 atoms): 3,670 s on 32 vCPUs (Intel Xeon).", "r²SCAN+rVV10 force constants by finite differences in our DFT code, 5 runs (90 to 92 atoms): 854 to 2,850 s each on 16 vCPUs (AMD EPYC, Intel Xeon).", "r²SCAN+rVV10 force constants by finite differences in our DFT code, 2 runs (2 atoms): 34 to 48 s each on 8 vCPUs (AMD EPYC, Intel Xeon).", "single points of a molecule or a capped cluster in HSE06-D3(BJ), ωB97M-V, r²SCAN+rVV10, in a triple-zeta basis, in our DFT code, 7 runs (2 to 16 atoms): 4 to 17 s each on 8 vCPUs (Intel Xeon).", "CCSD(T) of a molecule or a capped cluster in a triple-zeta basis, with MP2 in a quadruple-zeta one, in our DFT code, 5 runs (14 to 16 atoms): 52 to 160 s each on 16 vCPUs (AMD EPYC, Intel Xeon).", "CCSD(T) of a molecule or a capped cluster in a triple-zeta basis, with MP2 in a quadruple-zeta one, in our DFT code, 2 runs (2 atoms): 4 to 7 s each on 8 vCPUs (AMD EPYC, Intel Xeon)."]}